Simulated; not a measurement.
{"formula": "MgCdSn2As4", "space_group": "I-4", "property": "point defect", "of": {"defect": "In on Cd's site"}, "method": {"name": "HSE06 supercell at one k-point, with the atoms held where r²SCAN+rVV10 left them after a search in PBEsol, and corrected for its size", "program": "VASP 6.6.1, with our DFT code for the band gap and the permittivities, and pydefect 0.10.1 for the correction", "known_error": "Twenty donors' levels were 0.13 eV from measured ones on average, but the eight deeper than 0.1 eV were 0.3 off and the worst 1.2."}, "notes": ["Charges from +1 to −1 were calculated, in a supercell of 48 atoms whose images lie 11.3 Å apart. There, at one mean-value k-point, away from Γ, VASP relaxed eleven defect structures with PBEsol, and then, with r²SCAN+rVV10, the best at each charge that the defect held. A relaxation stops, often at its first step in the second functional, once it is predicted to gain under 4 meV more in the first or 8 meV in the second, and that gain is counted. One that runs out of steps may have up to 50 meV left. The size correction (after Kumagai and Oba) uses a static permittivity of 13.8 to 14.3 by axis.", "Only the nearest neighbours are listed, so longer bonds may be left out.", "A shallow level's depth isn't the hybrid's own, since the model takes its mass and permittivity from the study in r²SCAN."], "caution": "Some of these results are doubtful; see the notes after them.", "structure": {"cell": {"a": 6.094, "c": 11.909}, "sites": [["Mg", "2a", 0, 0, 0], ["Cd", "2c", 0, 0.5, 0.25], ["Sn", "2b", 0, 0, 0.5], ["Sn", "2d", 0, 0.5, 0.75], ["As", "8g", 0.2469, 0.2521, 0.8765]], "relaxed_in": "r²SCAN+rVV10", "starting_structure": "a calculated one from the Open Quantum Materials Database"}, "values": {"host_band_gap_eV": 0.84, "stable_charges": [1, 0], "further_charges_may_be_stable": true, "transition_levels": [{"charges": "+1/0", "above_valence_band_eV": 0.84, "below_conduction_band_eV": 0.0, "kind": "shallow donor"}]}, "ground_state": {"method": "r²SCAN+rVV10", "program": "our DFT code", "energy_above_hull_meV_per_atom": 0, "magnetic_order": "none"}, "notes_on_the_results": {"notes": ["VASP then ran HSE06 on two of the defect's structures and on the perfect cell, with the atoms held. Those are the states that were stable in r²SCAN or might become so, and the hybrid hasn't tested any other charge. The valence-band top is the perfect cell's highest level, moved by r²SCAN's step from its k-point to the true top, and the gap of 0.8 eV is HSE06's by our DFT code. These values leave out spin–orbit coupling, which narrows the ground state's gap by 0.08 eV.", "As the Fermi level rises through the gap, the defect's charge goes from +1 to 0. (+1/0) is shallow: no deeper state of its electron was found, and a hydrogen-like model with a calculated band mass of 0.077 free-electron masses binds it by under 0.01 eV. No negative state was found to be stable in the gap.", "Counting from the valence-band top, the study from r²SCAN+rVV10's energies, in the same gap, has (+1/0) shallow, under 0.01 eV from the conduction-band bottom by a hydrogen-like model.", "At a charge of +1, it has 4 As at 2.65 Å, where Cd had 4 As at 2.65 Å.", "At a charge of −1 the extra electrons spread widely from each of the search's usual starting structures that settled in PBEsol, whose conduction band lies too low. So four distorted starting structures were relaxed again at a k-point where that band lies 0.30 eV higher. The lowest structure that kept those electrons localised was relaxed in r²SCAN+rVV10 at the usual k-point, but gave no such state there. A DX centre isn't ruled out.", "The remaining notes are on the crystal's structure and ground state.", "At its size, the gap in r²SCAN+rVV10 is typically 20 to 40% too narrow, by our tests, and can be under half the real one."]}, "run_times": {"this_property": ["Our DFT code, r²SCAN single point, 2 runs (8 atoms): 11 s (4×4×4 k-mesh) and 19 s (200 k-points) on 4 vCPUs (AMD EPYC).", "Our DFT code, r²SCAN single point with band energies, 3 runs (8 atoms, 5×5×5 k-mesh): from 12 s (bands at 3 k-points) to 30 s (bands at 97 k-points) on 4 vCPUs (AMD EPYC), summing to 56 s.", "Our DFT code, HSE06 single point (8 atoms, 75 k-points): 43 s on 16 vCPUs (AMD EPYC).", "Our DFT code, r²SCAN DFPT Γ-point phonons, permittivity and Born charges with their ground state (8 atoms, 200 k-points, further k-points of its own for the field's response): 2.8 min on 16 vCPUs (AMD EPYC).", "pydefect, finite-size charge corrections, 14 runs: 2 to 3 s each on 4 vCPUs, summing to 31 s.", "Its runs, timed or not, include those on the perfect crystal, and the semilocal search for the defect's structures."]}}